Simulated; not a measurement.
{"formula": "CsSrBi", "space_group": "P4/nmm", "property": "spin–orbit splittings at the band edges", "method": {"name": "r²SCAN with spin–orbit coupling", "program": "dft", "known_error": "In our tests on 11 semiconductors with no atom heavier than tellurium, r²SCAN's split-off energies were typically 5% under the measured ones (in Carrier and Wei, arXiv:cond-mat/0403409), while its gaps are usually too narrow, and its spin splittings have had only one test against measurement (Sakano et al., arXiv:1205.3005)."}, "notes": ["The bands, and so the gap, were made self-consistent with spin–orbit coupling, with no atom moved.", "The crystal has an inversion, which with time reversal keeps every level twofold, so no band's spins are split.", "The remaining notes are on the crystal's structure and ground state.", "Without spin–orbit coupling, the gap in r²SCAN+rVV10 of a compound of Pb, Bi or Po can be far wider than the real one, as it is in PbTe and Bi₂Te₃.", "With spin–orbit coupling a gap in r²SCAN+rVV10 is usually too narrow, so it needn't be nearer the real one than the gap without."], "structure": {"origin_choice": 2, "cell": {"a": 5.741, "c": 8.947}, "sites": [["Cs", "2c", 0.25, 0.25, 0.3687], ["Sr", "2a", 0.75, 0.25, 0], ["Bi", "2c", 0.25, 0.25, 0.8012]], "relaxed_in": "r²SCAN+rVV10", "starting_structure": "a calculated one from the Open Quantum Materials Database"}, "values": {"r²SCAN_gap_without_the_coupling_eV": 1.32, "r²SCAN_gap_with_the_coupling_eV": 0.96, "valence_top_at": "Γ", "conduction_bottom_at": "Γ", "valence_spin_splitting_meV": 0, "valence_spin_splitting_coefficient_α_eV_Å": 0, "conduction_spin_splitting_meV": 0, "conduction_spin_splitting_coefficient_α_eV_Å": 0}, "ground_state": {"method": "r²SCAN+rVV10", "program": "dft", "energy_above_hull_meV_per_atom": 0, "magnetic_order": "none"}, "notes_on_the_results": {"notes": ["Without the coupling, neither edge is a threefold level that lies clear of the other bands, so no split-off energy is given."]}, "run_times": {"this_property": ["r²SCAN single point, 2 runs (6 atoms): 6 s (36 k-points) and 10 s (150 k-points) on 4 vCPUs (Intel Xeon).", "r²SCAN single point with band energies, 2 runs (6 atoms, 36 k-points): 10 s (bands at 22 k-points) and 25 s (bands at 65 k-points) on 4 vCPUs (Intel Xeon).", "r²SCAN+SOC single point with band energies (6 atoms, 36 k-points, with a search for the band edges over many further k-points): 5 s on 16 vCPUs (AMD EPYC).", "Together these used 4.7 vCPU-minutes."]}}